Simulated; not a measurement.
{"formula": "FeIrBr6", "space_group": "P-31c", "property": "relaxed structure and formation energy", "method": {"name": "r²SCAN+U+rVV10 (U = 2.5 eV on Fe)", "program": "dft", "known_error": "On oxides and halides with a U in our tests, it missed measured formation enthalpies by 0.03 eV per atom and volumes by 2% on average. Its competing phases and elements may have used any of our builds. Put on one zero, their energies agreed within 0.13 meV per atom in nine of ten, but about one magnetic run in fifty ended in another state."}, "notes": ["A learned potential took the relaxation's first steps, and DFT finished it. No distortion of lower symmetry was looked for, except any that an order of spins or orbitals brings, so the crystal may be unstable against one.", "The values with spin–orbit coupling rest on a further run, with no atom moved and the spins started along c. All the others leave it out.", "The hull is built from a list of measured and predicted phases of these elements, in the same method. Most of those were relaxed by a learned potential and then loosely by DFT, which in a few left the potential's cell as it was.", "The energies of the metals with a U, and of O₂, F₂ and Cl₂, each have a shift that is fitted to measured formation enthalpies.", "Through its 6 Br, Fe shares edges with 3 Ir. Through its 6 Br, Ir shares edges with 3 Fe.", "The formation energy is relative to Fe's fitted energy, fcc Ir and solid Br₂.", "Our list of phases has no other structure of this formula, so none was compared.", "In our tests on five chlorides and bromides, the gap in r²SCAN with a U was up to 1.5 eV too narrow.", "With spin–orbit coupling a gap in r²SCAN+U+rVV10 is usually too narrow, so it needn't be nearer the real one than the gap without.", "r²SCAN+U+rVV10 can choose the wrong magnetic order, or give one to a crystal that really has none."], "structure": {"cell": {"a": 6.374, "c": 12.084}, "sites": [["Fe", "2a", 0, 0, 0.25], ["Ir", "2c", "1/3", "2/3", 0.25], ["Br", "12i", 0.0205, 0.3412, 0.1313]], "relaxed_in": "r²SCAN+U+rVV10 (U = 2.5 eV on Fe)", "before_relaxation": {"source": "a calculated one, made by putting other elements into a structure from the Materials Project or the Crystallography Open Database and relaxing it with the learned potential PET-OMat", "space_group": "P-31c", "cell": {"a": 6.546, "c": 14.074}, "sites": [["Fe", "2a", 0, 0, 0.25], ["Ir", "2c", "1/3", "2/3", 0.25], ["Br", "12i", 0.0312, 0.3425, 0.1484]]}}, "values": {"formation_energy_eV_per_atom": -0.526, "energy_above_hull_meV_per_atom": 0, "band_gap_eV": 1.19, "gap_is_direct": false, "least_direct_gap_eV": 1.22, "density_g_per_cm3": 5.68, "volume_Å3_per_atom": 26.57, "magnetic_order": "antiferromagnetic", "kind_of_order_is_decided_in_this_method": true, "net_moment_μB_per_formula_unit": 0.0, "formation_energy_with_spin_orbit_eV_per_atom": -0.523, "band_gap_with_spin_orbit_eV": 1.04, "dimensions_of_bonding": 2, "is_polar": false, "nearest_neighbours_Å": {"Ir–Br": 2.49, "Fe–Br": 2.55}, "neighbours": {"Fe": "6 Br at 2.55 Å [FeBr₆ octahedron, angles 85 to 92°]", "Ir": "6 Br at 2.49 Å [IrBr₆ octahedron]", "Br": "1 Ir at 2.49 Å and 1 Fe at 2.55 Å (Ir–Br–Fe 94°)"}, "shortest_distances_of_other_pairs_Å": {"Fe–Ir": 3.68}, "lowest_mixture_of_other_formulas": [{"formula": "FeBr3", "space_group": "R-3", "share_of_atoms": 0.5, "formation_energy_eV_per_atom": -0.658, "structure_is_from": "the Materials Project"}, {"formula": "IrBr3", "space_group": "Fddd", "share_of_atoms": 0.5, "formation_energy_eV_per_atom": -0.388, "structure_is_by_analogy": true}], "energy_above_that_mixture_meV_per_atom": -3}, "notes_on_the_results": {"notes": ["The strongest bonds, judged by their lengths, form layers, and the shortest contact between those is Br–Br at 3.81 Å.", "Occupations of the d shells' natural orbitals, out of 1 for each spin, with U = 2.5 eV on Fe: Fe, majority 1.00 × 5 and minority 0.39 × 2, 0.07 × 3.", "The band gap is indirect, from a point near k = (0.5, 0, 0.13) to a point near k = (0.2, 0.18, 0.37). The least direct gap lies at a point near k = (0.5, 0, 0.22). Here k is in the reciprocal axes of the conventional cell."]}, "run_times": {"relaxation_and_ground_state": ["r²SCAN+U+rVV10 single point, 8 runs: from 10 s (16 atoms, 32 k-points, light settings) to 65 s (32 atoms, 16 k-points, spin-polarised, light settings) on 4 vCPUs, summing to 3.9 min.", "r²SCAN+U+rVV10 single point, 8 runs (spin-polarised, light settings): from 8 s (16 atoms, 75 k-points) to 39 s (32 atoms, 54 k-points) on 16 vCPUs (AMD EPYC), summing to 2.5 min.", "r²SCAN+U+rVV10 relaxation, 2 runs (16 atoms, 32 k-points, spin-polarised): 32 s (7 steps) and 32 s (2 steps) on 4 vCPUs (Intel Xeon).", "r²SCAN+U+rVV10 relaxation, 2 runs (16 atoms, 108 k-points, spin-polarised): 13 s (2 steps) and 24 s (5 steps) on 16 vCPUs (AMD EPYC).", "r²SCAN+U+rVV10 single point with band energies, 2 runs (16 atoms, spin-polarised): 22 s (18 k-points, bands at 12 k-points) and 75 s (108 k-points, bands at 39 k-points) on 4 vCPUs (AMD EPYC).", "r²SCAN+U+rVV10 single point with band energies (16 atoms, 108 k-points, bands at 50 k-points, spin-polarised): 49 s on 16 vCPUs (Intel Xeon).", "r²SCAN+U+rVV10 single point with band energies (16 atoms, 108 k-points, bands at 84 k-points, spin-polarised): 4 s on one H100 GPU.", "r²SCAN+U+rVV10+SOC single point with band energies, 2 runs (16 atoms, 18 k-points): 19 s (bands at 12 k-points) and 34 s (with a search for the band edges over many further k-points) on 16 vCPUs.", "Together these used 1.7 vCPU-hours and 4 s of an H100."]}}